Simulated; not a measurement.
{"material": "rutile TiO₂ with 1 In for Ti and 1 interstitial H in 8 formula units, in the lowest arrangement found, stress-free", "wanted": "its energy against competing phases", "series": ["rutile TiO₂ with 1 M for Ti and 1 interstitial H in 8 formula units, in the lowest arrangement found, stress-free: M changes", "rutile TiO₂ with n times 1 In for Ti and 1 interstitial H, in the lowest arrangement found, stress-free: the share changes", "rutile TiO₂ with 1 In for Ti in 8 formula units, made neutral, in the lowest arrangement found, stress-free: what makes it neutral changes"], "method": "Plane-wave PAW DFT in VASP 6.6.1 (a patched build, r10), at 0 K and without spin, in a neutral periodic cell, Ti₇InHO₁₆. It has a cutoff of 600 eV, mostly the GW potentials, a correction for Pulay stress, and 16 k-points, moved a quarter of a step off Γ. The learned potential PET-MAD relaxed all 5 distinct arrangements of the added and missing atoms. It then searched for distortions from 184 shaken starts, and PBEsol relaxed its lowest 5 minima and went on from the lowest. The arrangements had two searches, of which the second and longer favoured symmetric ones, and replaced the first only if PBEsol put it 3 meV per formula unit lower. Each functional relaxed the atoms and the lattice itself, and went on downhill wherever a vibration at Γ was unstable, alone or with a strain, whose stiffness was taken from the learned potential. So only distortions with this cell's period were tried. Each other phase has its own search and relaxations, in a cell and on a k-mesh of its own. HSE06's energies are for the r²SCAN+rVV10 structures, as PBEsol's on a fine k-mesh plus the hybrid's change from it on a coarse one.", "definitions": "A formula unit is that of the undoped host, TiO₂, with its share of any added or missing atoms. Energies have no zero-point or thermal part, and no surfaces. A cell's framework is the bonds of the cations on Ti's sites, up to 1.3 times each one's mean length. The cell counts as its phase while it keeps most of the ideal framework's bonds, gains few others, and keeps roughly its shape, so it may be tilted, distorted, or rebuilt around a dopant. Coordinations are Hoppe's effective ones.", "known_errors": ["Against measurements, where the first method is judged by marks that were set beforehand.", "The enthalpy from undoped rutile to anatase, brookite and α-PbO₂-type TiO₂, in r²SCAN+rVV10, PBEsol, the LDA and HSE06: 3 changes are off by 169%, 287%, 240% and 305% of their mean size (mark 50%); the sign is right in 0, 0, 0 and 0 of 3 (mark 100%). That misses.", "Every method here puts undoped anatase, brookite and α-PbO₂-type TiO₂ below rutile, though all three are measured to lie above it.", "In four cases, finer k-meshes moved these energies by up to 1.5 meV per formula unit (6% of that difference), and HSE06's by up to 4 meV (1% of that one).", "A doped cell is one arrangement, and not an average over them. So the arrangement, and the cell's shape, can decide the sign of a change, and of a trend with the share.", "The learned potential slightly favours polar forms. Of the first 135 cells that were searched again from another seed, two ended lower, by 1 and 4 meV per formula unit. "], "the anatase phase's energy over the rutile one's, in meV per formula unit": {"r²SCAN+rVV10": 46.7, "PBEsol": -11.3, "LDA": 17.3, "HSE06": -35.4, "methods_agree_on_the_sign": "no"}, "changes": {"from": "rutile TiO₂, stress-free", "the anatase phase's energy over the rutile one's, in meV per formula unit": {"r²SCAN+rVV10": 51.0, "PBEsol": 51.5, "LDA": 51.9, "HSE06": 55.9, "methods_agree_on_the_sign": "yes"}}, "each_phase_in_r²SCAN+rVV10": {"rutile": {"space_group": "P1", "a_b_c_A": [4.708, 4.584, 3.001], "volume_per_formula_unit_A3": 32.38, "mean_bond_A_and_coordination": {"Ti": [1.945, 5.6], "In": [2.128, 6.0], "H": [0.98, 1.0]}, "framework's_bonds": {"ideal": 48, "lost": 0, "new": 0}, "largest_shift_from_an_ideal_site_A": 0.23, "HSE06_gap_eV": 3.73}, "anatase": {"space_group": "Cm", "a_b_c_A": [3.778, 3.836, 9.764], "volume_per_formula_unit_A3": 35.38, "mean_bond_A_and_coordination": {"Ti": [1.942, 5.7], "In": [2.117, 5.7], "H": [0.979, 1.0]}, "framework's_bonds": {"ideal": 48, "lost": 0, "new": 0}, "largest_shift_from_an_ideal_site_A": 0.47, "HSE06_gap_eV": 3.67}}, "run_times": ["a search with the learned potential PET-MAD, 2 runs (25 atoms): 80 to 88 s each on 16 vCPUs (Intel Xeon).", "a search with the learned potential PET-MAD, 2 runs (25 atoms): 176 to 207 s each on 32 vCPUs (AMD EPYC).", "PBEsol relaxation in VASP, 10 runs (25 atoms): 213 to 496 s each on 16 vCPUs (AMD EPYC, Intel Xeon).", "PBEsol forces on displaced atoms in VASP, 16 runs (25 atoms): 879 to 1,671 s each on 16 vCPUs (AMD EPYC, Intel Xeon).", "r²SCAN+rVV10 relaxation in VASP, 2 runs (25 atoms): 866 to 1,075 s each on 16 vCPUs (AMD EPYC).", "PBEsol permittivity and Born charges by perturbation theory in VASP, 3 runs (25 atoms): 1,414 to 3,271 s each on 16 vCPUs (AMD EPYC).", "r²SCAN+rVV10 forces on displaced atoms in VASP, 10 runs (25 atoms): 465 to 1,926 s each on 16 vCPUs (AMD EPYC, Intel Xeon).", "r²SCAN+rVV10 relaxation under constant forces in VASP, 2 runs (25 atoms): 1,225 to 1,860 s each on 16 vCPUs (AMD EPYC).", "r²SCAN+rVV10 levels on a fine mesh in VASP (25 atoms): 564 s on 16 vCPUs (AMD EPYC).", "PBEsol relaxation under constant forces in VASP, 2 runs (25 atoms): 299 to 617 s each on 16 vCPUs (AMD EPYC, Intel Xeon).", "PBEsol levels on a fine mesh in VASP, 3 runs (25 atoms): 213 to 275 s each on 16 vCPUs (AMD EPYC, Intel Xeon).", "LDA relaxation in VASP, 2 runs (25 atoms): 255 to 382 s each on 16 vCPUs (AMD EPYC, Intel Xeon).", "LDA forces on displaced atoms in VASP, 7 runs (25 atoms): 82 to 1,187 s each on 16 vCPUs (AMD EPYC, Intel Xeon).", "LDA permittivity and Born charges by perturbation theory in VASP (25 atoms): 1,301 s on 16 vCPUs (AMD EPYC).", "LDA relaxation under constant forces in VASP, 2 runs (25 atoms): 230 to 244 s each on 16 vCPUs (Intel Xeon).", "LDA levels on a fine mesh in VASP (25 atoms): 339 s on 16 vCPUs (Intel Xeon).", "HSE06 single point in VASP, 2 runs (25 atoms): 639 to 695 s each on 32 vCPUs (AMD EPYC, Intel Xeon).", "dielectric-dependent hybrid single point in VASP (25 atoms): 557 s on 32 vCPUs (Intel Xeon).", "r²SCAN+rVV10 permittivity and Born charges in finite fields in VASP (25 atoms): 1,772 s on 32 vCPUs (AMD EPYC)."]}